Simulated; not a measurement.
{"formula": "Pb2Sb2O7", "space_group": "Ima2", "property": "band gap", "method": {"name": "HSE06, without phonons or spin–orbit coupling, but for the values that name the coupling", "program": "dft", "known_error": "In our tests on 31 oxides and halides of Zn, Cd, Ga, In, Ge, Sn or Sb, HSE06's gap was nearly always narrower than the measured one, by 0.55 eV on average."}, "notes": ["HSE06's band edges were sought on its k-mesh, at points where the ground state's bands lie at or near their edges, and where its own levels pointed to a narrower gap. So a place that symmetry doesn't fix is usually taken from those bands, and is only rough.", "The change that spin–orbit coupling makes to the gap is from HSE06 made self-consistent with it.", "Coordinates of k are in the reciprocal axes of the conventional cell."], "values": {"band_gap_eV": 3.19, "gap_type": "indirect", "valence_top_at": "near k = (0, 0, 0.25)", "conduction_bottom_at": "near k = (0, 0.33, 0)", "least_direct_gap_eV": 3.35, "least_direct_gap_at": "Γ", "band_gap_with_spin_orbit_eV": 3.12, "least_direct_gap_with_spin_orbit_eV": 3.33}, "structure": {"cell": {"a": 10.47, "b": 7.903, "c": 7.505}, "sites": [["Pb", "4a", 0, 0, 0], ["Pb", "4b", 0.25, 0.2072, 0.2797], ["Sb", "4a", 0, 0, 0.5134], ["Sb", "4b", 0.25, 0.7477, 0.2613], ["O", "4b", 0.25, 0.6587, 0.5122], ["O", "8c", 0.0891, 0.2136, 0.5063], ["O", "8c", 0.1159, 0.577, 0.2132], ["O", "8c", 0.1215, 0.572, 0.8142]], "relaxed_in": "r²SCAN", "starting_structure": "a calculated one from the Materials Project"}, "ground_state": {"method": "r²SCAN", "program": "dft", "energy_above_hull_meV_per_atom": 4, "band_gap_eV": 2.42, "band_gap_with_spin_orbit_eV": 2.36, "magnetic_order": "none"}, "run_times": {"this_property": ["HSE06 single point with band energies, 2 runs (22 atoms): 28 s (16 k-points, bands at 2 k-points) and 69 s (3×3×3 k-mesh, bands at 7 k-points) on 16 vCPUs (AMD EPYC).", "HSE06+SOC single point with band energies (22 atoms, 16 k-points, bands at 2 k-points): 7.0 min on 32 vCPUs (Intel Xeon).", "Together these used 4.2 vCPU-hours."]}}